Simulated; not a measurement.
{"formula": "Sc2MnGa3", "space_group": "P6_3/mmc", "property": "magnetocrystalline anisotropy and orbital moments", "method": {"name": "r²SCAN with spin–orbit coupling, in the projected form, by second variation, summed by tetrahedra", "program": "dft", "known_error": "On 20 ferromagnetic metals in our tests, given their measured structures and orders, it had the measured easy direction for 16 and the anisotropy constant within a factor of two for 10, but another order can reverse its sign. r²SCAN has no unique form for spins that can tilt. On 60 random magnets with small cells, in the DFT code but with smearing, older PAW data and coarser k-meshes, the spin–orbit part in its multicollinear form, which we trust less, differed from the projected form's by a median of 21%, and had the other sign for 6. In the projected form, second variation came within 10% of self-consistent runs for 56 of the 58 of those that had both."}, "notes": ["The anisotropy field is 2K/M, the magnetic hardness is √(K/μ₀M²), and the bound on the energy product is for a coercivity as large as that field.", "The anisotropy is for 0 K, and includes the dipolar energy. We haven't tested the orbital moments against measurements.", "The remaining notes are on the crystal's structure and ground state.", "r²SCAN can give a metal moments that are too large, or that the real one lacks, and can choose the wrong order."], "values": {"anisotropy_constant_MJ_per_m3": 0.16, "anisotropy_energy_meV_per_magnetic_atom": 0.099, "easy_axis": "c", "direction_is_clear_of_the_k_point_error": true, "anisotropy_field_T": 1.6, "magnetic_hardness_parameter": 1.81, "bound_on_the_energy_product_kJ_per_m3": 12, "spin_magnetisation_T": 0.24, "orbital_moments_μB": {"spins along c": {"Sc": -0.002, "Mn": 0.01}, "spins along a": {"Sc": -0.007, "Mn": 0.012}}}, "structure": {"cell": {"a": 5.354, "c": 8.273}, "sites": [["Sc", "4f", "1/3", "2/3", 0.0579], ["Mn", "2a", 0, 0, 0], ["Ga", "6h", 0.8295, 0.659, 0.25]], "relaxed_in": "r²SCAN", "starting_structure": "a calculated one from the Alexandria database"}, "ground_state": {"method": "r²SCAN", "program": "dft", "energy_above_hull_meV_per_atom": 0, "magnetic_order": "ferromagnetic"}, "notes_on_the_results": {"notes": ["Spin–orbit coupling is added to the collinear state by second variation. In r²SCAN the spin moments within atomic spheres are Sc −0.44, Mn 3.49 μB. The magnetic atoms are taken to be those of Mn.", "The easy axis is c. Spins at right angles to it, along a, cost 0.099 meV per magnetic atom more, so K = 0.155 MJ/m³, to within about 0.006 from the k-points and how they are summed.", "In meV per magnetic atom, the energy along a less that along c is made of +0.064 from spin–orbit coupling in second variation with smearing, −0.004 from removing the smearing and +0.039 from the dipolar fields between the atoms (without a sample's shape). Half the change in each element's spin–orbit energy is Sc −0.001, Mn +0.050, Ga +0.015. That splits what two elements cause together equally between them, and would add up to the first part if second order were exact.", "Orbital moments are means over a site's atoms, projected on orthogonalised (Löwdin) atomic orbitals, in second variation, and positive where parallel to the atom's spin.", "The dipolar part is summed over the spin density of the run without spin–orbit coupling. It leaves out each atom's field on itself, taking an atom to be all the points that lie nearest to it. With touching spheres as the atoms, it would be +0.040 meV per magnetic atom, in place of +0.039.", "In its projected form, r²SCAN sees the spin density only along the direction that is being tested, so a tilt of the spins away from that direction has no exchange field.", "The finest k-mesh has 1,960 points. The directions' energies are summed on it by tetrahedra, which have no smearing but converge more slowly with the k-mesh. The density, the spin and orbital moments and the elements' shares have a Gaussian smearing of 0.1 eV. The PAW data and the cutoff, of 528 eV, are the defaults of the DFT code."]}, "run_times": {"this_property": ["r²SCAN single point (12 atoms, 245 k-points, spin-polarised): 32 s on 4 vCPUs (Intel Xeon).", "NumPy and SciPy, dipolar sum over the spin density: 9 s on 4 vCPUs (Intel Xeon).", "r²SCAN single point with force-theorem magnetic anisotropy, continued from the converged state (12 atoms, 245 k-points, 1,960-point k-mesh for the non-self-consistent bands, spin-polarised): 3.5 min on 4 vCPUs (Intel Xeon).", "Together these used 17 vCPU-minutes."]}}